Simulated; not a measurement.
{"property": "core-level binding energies and their shifts (XPS)", "surface": "bare Mo(110)", "species": "HBr (hydrogen bromide), adsorbed whole. Its Br is bonded to 2 Mo of the surface.", "structure_from": "r²SCAN+rVV10 in our DFT code relaxed it, after a search with a learned potential. It's the lowest structure found in which the adsorbate stays whole, but the search also met a lower product of a reaction. In that functional it lies at -0.59 eV from the clean slab and the free adsorbate.", "series": ["Core levels after adsorption of the hydrides of Ge, As, Se and Br on bare Mo(110), changing the element", "Core levels after adsorption of the hydrogen halides on bare Mo(110), changing the halogen", "Core levels after adsorption of HBr on the close-packed faces of bare metals, changing the metal", "Core levels after adsorption of HBr on the metals, nitrides and oxides that meet in selective deposition, changing the surface"], "slab": "The slab was cut from the bulk crystal, with 4 atomic layers. The lowest 2 are held at the bulk's places. Here its cell has 64 Mo, Br and H in all, on 1.12 nm², which makes 0.89 of the added species per nm².", "definition": "A binding energy is the energy that takes one electron out of that atom's core shell, with the other electrons relaxed and the nuclei held, as in the main line of an X-ray photoelectron spectrum (XPS). It counts from the Fermi level. For a shift from a gas, the clean face's work function is added. A shift is this line less the other, so that a positive one is a higher binding energy. Its initial-state part is the change in the depth of the shell's Kohn–Sham level without a hole, and its final-state part is the rest, which is negative where the hole is better screened. Satellites, multiplets and vibrations are left out.", "method": "Plane-wave PAW DFT in VASP 6.6.1, in r²SCAN, RPBE and PBEsol, all on that one structure, with a cutoff of 450 eV, real-space projectors, Gaussian smearing of 0.15 eV, a Γ-centred 3×3 mesh, and the Coulomb kernel cut off across the vacuum. The PAW files are Mo_sv, Br_GW and H. Each energy is the difference of two self-consistent total energies, with and without the hole (ΔSCF). The hole is spherical and has no spin, and the rest of the core is frozen. The runs have no spin. The electron goes to the Fermi level. Our own classical correction, for a charge and its mirror image with the calculated dipole, takes out the repulsion of the hole's periodic images. Charges are Bader's, from critic2, and count the hole's own. They're only a rough guide to a shift, since a hole makes its atom's basin swell, and the border between two atoms of one element moves easily. So a species' gain of Bader electrons overstates what the hole draws from the slab, most of all where its atom is bonded to the surface. A bond here is a distance within about 0.4 Å of the sum of two covalent radii.", "scale": "The calculation gives only differences, so each functional is made to match one measured line of each element, which no shift depends on: Br 3d5/2 at 77.36 eV in HBr gas (as given by Beach, 1985); Mo 3d5/2 at 227.9 eV from the Fermi level in molybdenum (as given by the X-Ray Data Booklet).", "known_errors": "Our lab check was on faces of metals, clean and with atoms or small molecules. r²SCAN missed 19 measured shifts of the substrate's own top atoms by 0.07 eV on average, or 20% of their mean size (RPBE by 0.06 eV and PBEsol by 0.06 eV), and by 0.1 at most, and had the right sign in 15 of the 15 of 0.2 eV or more. It missed 34 binding energies by 0.20 eV on average, or 0.05% (RPBE by 0.26 eV and PBEsol by 0.27 eV), and by 0.7 at most. In a change of those from one species or surface to another it missed by 0.29 eV, or 23% of the changes' mean size. That met our own marks. On the molecules by which we chose the PAW files, r²SCAN's shifts differed on average from those of all-electron PySCF, whose whole core relaxes, by 0.08 eV for Br (3%; 4 molecules; 0.01 eV in the final-state part alone) and 0.17 eV for Mo (3%; 4 molecules; 0.04 eV in the final-state part alone). In tests on Al, Cu or Ru, a line moved by 0.02 eV on average and 0.07 at most with the holes twice as far apart, at the same coverage (6 holes, in PBEsol); by 0.01 eV on average and 0.02 at most with a finer k-mesh (6 holes, in PBEsol); by 0.04 eV on average and 0.14 at most with a cutoff of 600 eV and exact projectors (6 holes, in r²SCAN). At the top of a tall species the holes' distance moved one by 0.11 eV. No thicker slab of a metal was tested. No shift of a surface species from a free molecule was checked against measurements, and such a one also has the error of the face's vacuum level. The lines are for this coverage, and include the field of the species in the other cells. In three PBEsol tests outside metals, a quarter of the coverage moved a line by 0.14 to 0.37 eV, or 14 to 27% of the species' change to the vacuum level. A line also depends on its structure: bonds 0.02 Å shorter moved one molecule's Hf 4f by 0.22 eV.", "substrate": {"about": "Its own lines are of a hole in a supercell of 64 atoms of the bulk crystal, at the slab's calculated lattice. The scales' crystals have lattices of their own, so even a pure metal's line can differ a little from the one that sets its scale.", "binding_energy_eV": {"Mo 3d5/2": {"r²SCAN": 227.9, "RPBE": 227.9, "PBEsol": 227.9}}, "clean_face's_work_function_eV": {"r²SCAN": 4.63, "RPBE": 4.45, "PBEsol": 4.74}, "work_function_with_the_species_in_r²SCAN_eV": 4.15}, "lines": [{"line": "Br 3d5/2", "atom": "Br1", "which_is": "Br in HBr, bonded to H, and to 2 Mo of the surface", "atoms_like_it_with_itself": 1, "bond_lengths_ang": {"H": [1.48], "surface Mo": [2.73, 2.77]}, "height_over_the_clean_face's_outermost_heavy_atom_ang": 2.4, "binding_energy_eV": {"r²SCAN": 71.0, "RPBE": 70.97, "PBEsol": 70.96}, "shifts": [{"from": "free HBr's Br bonded to H", "eV": {"r²SCAN": -1.72, "RPBE": -1.94, "PBEsol": -1.66}, "initial-state_part_in_r²SCAN_eV": 2.28, "final-state_part_in_r²SCAN_eV": -4.0}], "in_r²SCAN": {"bader_charge_without_and_with_the_hole_e": [-0.21, 0.08], "species'_gain_of_bader_electrons_with_the_hole": 0.78, "correction_for_the_hole's_images_already_included_eV": 0.0}}, {"line": "Mo 3d5/2", "atom": "Mo2", "which_is": "surface Mo bonded to 10 Mo, and to Br of the species", "atoms_like_it_with_itself": 2, "bond_lengths_ang": {"Mo": "2.67 to 3.17", "species Br": [2.77]}, "height_over_the_clean_face's_outermost_heavy_atom_ang": 0.0, "binding_energy_eV": {"r²SCAN": 227.73, "RPBE": 227.71, "PBEsol": 227.72}, "shifts": [{"from": "the substrate's own line", "eV": {"r²SCAN": -0.17, "RPBE": -0.18, "PBEsol": -0.18}, "initial-state_part_in_r²SCAN_eV": -0.03, "final-state_part_in_r²SCAN_eV": -0.14}], "in_r²SCAN": {"bader_charge_without_and_with_the_hole_e": [0.04, -0.39], "correction_for_the_hole's_images_already_included_eV": 0.0}}], "agreement_of_the_functionals": {"shifts_whose_sign_they_agree_on": 2, "shifts_whose_sign_they_disagree_on": 0, "their_mean_span": "0.15 eV, or 16% of the shifts' mean size"}, "clean_face's_top_atoms'_binding_energies_in_r²SCAN_eV": ["Mo bonded to 10 Mo, 0.0 Å deep: 227.71", "Mo bonded to 14 Mo, 2.1 Å deep: 228.03"], "structure": {"about": "In Å, with z along the outward normal. The atoms with lines are numbered, and the rest of the species and the slab's nearest atoms follow.", "cell_ang": [[10.891, 0.0, 0.0], [-3.63, 10.268, 0.0], [0.0, 0.0, 20.0]], "atoms": ["Br1 0.00 0.00 0.00", "Mo2 0.65 -1.28 -2.37", "H 1.29 0.40 0.61", "Mo 1.51 0.02 -4.54", "Mo 1.52 -3.83 -2.41", "Mo -0.30 -2.56 -4.54", "Mo 3.35 -1.26 -2.41", "Mo -0.34 1.32 -2.37", "Mo -2.15 -1.28 -2.44", "Mo 2.42 -2.55 -4.54", "Mo -1.20 0.02 -4.54", "Mo 2.46 1.31 -2.45", "Mo -1.21 -3.84 -2.41"]}, "run_times": ["the ground state of a slab in VASP, in PBEsol and then RPBE and then r²SCAN (66 atoms): 2,683 s on 16 vCPUs (AMD EPYC).", "a core hole of a slab in VASP, in PBEsol and then RPBE and then r²SCAN, 2 runs (66 atoms): 1,898 to 2,118 s each on 16 vCPUs (AMD EPYC)."]}